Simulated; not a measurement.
{"formula": "C13H9ClO2", "space_group": "P-1", "property": "effective masses", "method": {"name": "r²SCAN+rVV10 without spin–orbit coupling or phonons, as the bare bands' conductivity masses, averaged over each edge's carriers at 300 K", "program": "The DFT code and BoltzTraP2 26.3.1"}, "notes": ["A carrier's mass is the harmonic mean over directions.", "The distance to the next band is the least at one k-point, among the states within 0.1 eV of the edge.", "A density-of-states mass gives the effective density of states at 300 K, and can lie under the conductivity mass where a band isn't parabolic.", "Coordinates of k are in the reciprocal axes of the conventional cell.", "The remaining notes are on the crystal's structure and ground state.", "In a crystal of molecules, the gap in r²SCAN+rVV10 was typically 35 to 45% narrower than by G₀W₀ in our tests."], "caution": "Some of these results are doubtful; see the notes after them.", "values": {"electron_mass_mₑ": 7.2, "electron_masses_by_direction_mₑ": {"at 7° from the normal to the ac plane": 4.3, "at 3° from the normal to the bc plane": 8.0, "at 5° from c": 18}, "electron_density_of_states_mass_mₑ": 6.2, "effective_density_of_conduction_states_at_300_K_per_cm3": 3.9e+20, "conduction_bottom_at": "zone-boundary point k = (0.5, 0.5, −0.5)", "distance_to_the_next_conduction_band_eV": 0.01, "hole_mass_mₑ": 11, "hole_masses_by_direction_mₑ": {"at 25° from [1−10]": 8.0, "at 18° from [110]": 10, "at 17° from c": 18}, "hole_density_of_states_mass_mₑ": 11, "effective_density_of_valence_states_at_300_K_per_cm3": 8.6e+20, "valence_top_at": "near k = (0.44, 0.13, 0.11)", "distance_to_the_next_valence_band_eV": 0.0}, "structure": {"cell": {"a": 5.936, "b": 8.275, "c": 11.254, "alpha": 108.43, "beta": 103.12, "gamma": 92.93}, "sites": [["C", "2i", 0.0064, 0.4869, 0.3446], ["C", "2i", 0.0561, 0.6989, 0.6853], ["C", "2i", 0.0844, 0.2316, 0.651], ["C", "2i", 0.1569, 0.4057, 0.6831], ["C", "2i", 0.149, 0.8354, 0.4078], ["C", "2i", 0.2405, 0.0309, 0.8981], ["C", "2i", 0.2409, 0.5542, 0.402], ["C", "2i", 0.3125, 0.7279, 0.4337], ["C", "2i", 0.3384, 0.2005, 0.9649], ["C", "2i", 0.3544, 0.9295, 0.8126], ["C", "2i", 0.3529, 0.8349, 0.1416], ["C", "2i", 0.4452, 0.0059, 0.2096], ["C", "2i", 0.4581, 0.7308, 0.0526], ["H", "2i", 0.0842, 0.9773, 0.9137], ["H", "2i", 0.2099, 0.1473, 0.6719], ["H", "2i", 0.2013, 0.9715, 0.4315], ["H", "2i", 0.1951, 0.7824, 0.1567], ["H", "2i", 0.3387, 0.4581, 0.7285], ["H", "2i", 0.3638, 0.4665, 0.4186], ["H", "2i", 0.3599, 0.0897, 0.2757], ["H", "2i", 0.381, 0.5998, -0.0036], ["H", "2i", 0.4954, 0.7785, 0.4776], ["O", "2i", 0.0739, 0.2062, 0.3474], ["O", "2i", 0.2813, 0.7542, 0.756], ["Cl", "2i", 0.207, 0.3291, 0.0777]], "relaxed_in": "r²SCAN+rVV10", "starting_structure": "a measured one from the Crystallography Open Database"}, "ground_state": {"method": "r²SCAN+rVV10", "program": "dft", "energy_above_hull_meV_per_atom": 224, "magnetic_order": "none"}, "notes_on_the_results": {"notes": ["HSE06 puts the valence top at zone-boundary point k = (0.5, 0, 0), so the holes' masses may differ from these.", "The remaining notes are on the crystal's structure and ground state.", "Its volume ends 8% smaller than in the measured structure from which it began. The calculation leaves out thermal and zero-point expansion."], "on_the_method": {"known_error": "We have no test on crystals of molecules or on bands as narrow as its electrons' and holes', whose masses depend strongly on the functional, and whose real carriers often hop as small polarons."}}, "run_times": {"this_property": ["r²SCAN+rVV10 single point with band energies, 6 runs (50 atoms, 24 k-points): from 4 s (bands at 1 k-point) to 48 s (bands at 320 k-points) on 16 vCPUs, summing to 2.1 min.", "BoltzTraP2, band interpolation and Boltzmann transport (50 atoms, 8 bands, 399 irreducible k-points): 8 s on 4 vCPUs (AMD EPYC).", "Together these used 34 vCPU-minutes."]}}